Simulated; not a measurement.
{"formula": "La2Cu", "space_group": "Cmcm", "property": "Bader charges", "method": {"name": "r²SCAN, with Bader's analysis of the density", "program": "our DFT code", "known_error": "In our tests on over 100 crystals, our DFT code's and VASP's mean charges of an element differed by 0.01 e in the median, and by about 0.3 e at most, in perchlorates, where our DFT code's match a calculation with all the electrons."}, "notes": ["Sites are numbered by element in the order of the structure's list, and are given only where an element's atoms differ by 0.05 e or more.", "A Bader charge is not an oxidation state: in a salt it's usually smaller, and in an alloy it also counts how the atoms share the space.", "Our own script averages the atoms' charges, and gives any maximum of the density on a bond between two like atoms of a non-metal or metalloid to those atoms.", "Electrons between the atoms, as in an electride, count as an atom's unless the density has a maximum there."], "caution": "The crystal's structure or ground state is in some doubt; see the notes after the results.", "structure": {"cell": {"a": 3.719, "b": 17.085, "c": 5.38}, "sites": [["La", "4c", 0, 0.0708, 0.25], ["La", "4c", 0, 0.7835, 0.25], ["Cu", "4c", 0, 0.4241, 0.25]], "relaxed_in": "r²SCAN", "starting_structure": "a calculated one from the Alexandria database"}, "values": {"mean_charges_e": {"La": 0.68, "Cu": -1.36}, "charges_of_unlike_sites_e": {"La1": 1.07, "La2": 0.29}, "mean_basin_volumes_Å3": {"La": 29.3, "Cu": 26.8}}, "ground_state": {"method": "r²SCAN", "program": "our DFT code", "energy_above_hull_meV_per_atom": 71, "magnetic_order": "none"}, "notes_on_the_results": {"notes": ["The remaining notes are on the crystal's structure and ground state.", "The crystal lies 71 meV per atom above another structure of this formula, one built by analogy with a form of La₂Au, in space group Pnma."]}, "run_times": {"this_property": ["Our DFT code, r²SCAN single point with Bader charges (6 atoms, 560 k-points): 26 s on 4 vCPUs (AMD EPYC)."]}}